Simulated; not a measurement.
{"formula": "Ba4O3", "space_group": "P-43m", "property": "lattice thermal conductivity", "of": {"temperature_K": 600}, "method": {"name": "the phonons' Boltzmann equation with three-phonon, four-phonon and isotope scattering, and wave-like tunnelling between branches, on forces from r²SCAN+rVV10", "program": "The DFT code, phono3py 4.13 and FourPhonon 1.3, with our own scripts for the force constants", "known_error": "In our tests near 300 K, some in PBEsol, crystals that were too anharmonic for this method or had imaginary modes came out at 0.3 to 4 times the measured value."}, "notes": ["Wavevectors q are in the reciprocal axes of the conventional cell."], "caution": "Some of these results are doubtful; see the notes after them.", "structure": {"cell": {"a": 6.029}, "sites": [["Ba", "4e", 0.2673, 0.2673, 0.2673], ["O", "3c", 0, 0.5, 0.5]], "relaxed_in": "r²SCAN+rVV10", "starting_structure": "a calculated one from the Alexandria database"}, "values": {"conductivity_W_per_m_K": null}, "ground_state": {"method": "r²SCAN+rVV10", "program": "dft", "energy_above_hull_meV_per_atom": 123, "magnetic_order": "none"}, "notes_on_the_results": {"notes": ["The conductivity isn't settled, since in displacements as large as thermal motion's at 600 K the cubic forces are 35.1% of the harmonic ones, and we trust force constants of the lattice at rest only up to 30%. Its phonons' widths are on average 4.3% of their frequencies. The fitted force constants give no imaginary phonon.", "The solution itself came to 2.86 W/(m K), as a mean over directions. That and the figures below may be far off, and count as no values. In our tests, crystals that were too anharmonic mostly came out at 0.4 to 0.9 times their measured conductivities, but CuI at 4 times. The force constants were fitted to the forces in 84 randomly displaced supercells, with Born charges found by perturbation theory with r²SCAN.", "The heat capacity is 1.30 MJ/(m³ K). In displacements as large as classical thermal motion's, the cubic forces are 35% of the harmonic ones. The strongest bonds set that figure, which says little of a loosely held atom. Over all the modes, most of which carry little heat, the phonons' widths are on average 4.3% of their frequencies. Four-phonon collisions make 14% of the scattering of those that carry the heat.", "Half of the heat is carried by phonons below 39 cm⁻¹, and nine tenths below 78, in a spectrum that reaches 350 and whose widest gap runs from 142 to 206. Half is carried by free paths of over 20 nm, in modes that hold 3.2% of the heat capacity. Half is carried by phonons that are faster than 1.7 km/s, and half by those that live longer than 11 ps. These medians follow whichever modes still carry the heat, so more scattering can raise them.", "By frequency, in steps of 20 cm⁻¹ from zero, the shares of the heat are 16, 38, 22, 14, 4 and 2%, with 3% above 120. By branch, counted from the lowest at each wavevector, the first 6 carry 16, 27, 27, 5, 4 and 6%, and the other 15 together 15%.", "These are the 8 modes with the largest shares of the heat on this mesh of 1,331 wavevectors, each with its number of equivalent wavevectors, its frequency, speed and lifetime, and their joint share: branch 3 at q = (1/11, 1/11, 0), ×12, 23 cm⁻¹, 3.1 km/s, 47 ps, 4.7%; branch 3 at q = (1/11, 0, 0), ×6, 15 cm⁻¹, 3.0 km/s, 61 ps, 3.2%; branch 3 at q = (2/11, 1/11, 0), ×24, 35 cm⁻¹, 2.9 km/s, 24 ps, 3.2%; branch 3 at q = (1/11, 1/11, 1/11), ×8, 30 cm⁻¹, 3.2 km/s, 40 ps, 2.5%; branch 3 at q = (2/11, 1/11, 1/11), ×24, 40 cm⁻¹, 2.9 km/s, 19 ps, 2.5%; branch 2 at q = (1/11, 1/11, 0), ×12, 13 cm⁻¹, 1.8 km/s, 65 ps, 2.1%; branch 2 at q = (2/11, 1/11, 0), ×24, 20 cm⁻¹, 1.8 km/s, 38 ps, 1.9%; branch 2 at q = (3/11, 2/11, 1/11), ×48, 30 cm⁻¹, 1.9 km/s, 17 ps, 1.8%. The modes nearest Γ also stand for the longer waves that the mesh misses, so their shares, and those of the lowest frequencies, depend on the mesh.", "It would be 17% higher without four-phonon scattering, the same with one isotope of each element, and 6% lower by relaxation times, which treat every collision as resisting the flow. Tunnelling between modes gives 6% of it, or 0.17 W/(m K), which is left out of the shares of the heat above. Our own correction for the longest sound waves, which phono3py's mesh samples poorly, gives 6% of the conductivity. In grains of 100 nm, whose walls scatter every phonon, it is 2.19 W/(m K), or 77% as much. That includes 0.17 W/(m K) of tunnelling, which was calculated again with the walls' scattering added to the modes' widths. Of the heat in those grains, tunnelling aside, half is carried below 45 cm⁻¹ and nine tenths below 85, and the lowest three branches carry 63%. Tunnelling isn't calculated again for the mean values without four-phonon scattering and with one isotope of each element, but is held at 0.17 W/(m K).", "By the fitted force constants, the lowest optical mode at Γ is 75 cm⁻¹, with 96% of its kinetic energy on Ba; and the lowest mode of the waves that double the cell, at X, is 40 cm⁻¹, moving the atoms mostly across the wavevector, with 91% of its kinetic energy on Ba. Under 40 cm⁻¹ the fit can be off by tens of cm⁻¹, and can hide a weak instability. A mode can be low because its atoms are heavy, so these shares needn't show which atom is held most loosely.", "At 600 K its phonons are strongly damped. Heat then also shifts their frequencies, which is left out, and can change the value by a third or more.", "A separate calculation of its harmonic spectrum, by frozen waves, found no imaginary mode at its own wavevectors.", "The remaining notes are on the crystal's structure and ground state.", "Another structure of this formula, one from Alexandria in space group R-3m, lies 79 meV per atom below the crystal.", "In r²SCAN+rVV10, a gap as narrow as this crystal's is often half the real one, or less."]}, "run_times": {"this_property": ["Drawing of randomly displaced supercells: 1 s on 4 vCPUs (Intel Xeon).", "r²SCAN+rVV10 single point, 88 runs: from 7 s (28 atoms, 18 k-points) to 34 s (35 atoms, 48 k-points) on 16 vCPUs, summing to 21 min.", "r²SCAN DFPT permittivity and Born charges with their ground state (7 atoms, 256 k-points, 11×11×11 k-mesh for the density and further k-points of its own for the field's response): 38 s on 16 vCPUs (AMD EPYC).", "phono3py and FourPhonon, phonon Boltzmann transport with three-phonon scattering and randomly sampled four-phonon processes, after a fit of force constants to given forces (7 atoms, 1,331 three-phonon q-points): 62 s on 16 vCPUs (AMD EPYC).", "Together these used 5.9 vCPU-hours."]}}